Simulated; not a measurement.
{"formula": "AgFeBrCl3", "space_group": "P1", "property": "relaxed structure and formation energy", "method": {"name": "r²SCAN+U+rVV10 (U = 2.5 eV on Fe)", "program": "dft", "known_error": "On oxides and halides with a U in our tests, it missed measured formation enthalpies by 0.03 eV per atom and volumes by 2% on average. Its competing phases and elements may have used any of our builds. Put on one zero, their energies agreed within 0.13 meV per atom in nine of ten, but about one magnetic run in fifty ended in another state."}, "notes": ["The hull is built from a list of measured and predicted phases of these elements, in the same method. Most of those were relaxed by a learned potential and then loosely by DFT, which in a few left the potential's cell as it was.", "The energies of the metals with a U, and of O₂, F₂ and Cl₂, each have a shift that is fitted to measured formation enthalpies.", "A label such as Cl1 counts that element's sites, in the structure's order.", "The formation energy is relative to fcc Ag, Fe's fitted energy, solid Br₂ and Cl₂'s fitted energy.", "Our list of phases has no other structure of this formula, so none was compared.", "Its gap is called direct or indirect in the zone of the magnetic cell, which is twice as large as the crystal's primitive cell and folds its bands.", "In our tests on five chlorides and bromides, the gap in r²SCAN with a U was up to 1.5 eV too narrow.", "r²SCAN+U+rVV10 can choose the wrong magnetic order, or give one to a crystal that really has none."], "values": {"formation_energy_eV_per_atom": -0.789, "energy_above_hull_meV_per_atom": 59, "band_gap_eV": 1.95, "gap_is_direct": false, "least_direct_gap_eV": 2.06, "density_g_per_cm3": 3.52, "volume_Å3_per_atom": 27.49, "magnetic_order": "antiferromagnetic", "kind_of_order_is_decided_in_this_method": true, "net_moment_μB_per_formula_unit": 0.0, "dimensions_of_bonding": 3, "is_polar": true, "nearest_neighbours_Å": {"Fe–Cl": 2.21, "Fe–Br": 2.36, "Ag–Cl": 2.54}, "neighbours": {"Ag": "3 Cl (1 at 2.54, 1 at 2.56 and 1 at 2.57 Å) and 1 Br at 2.65 Å [AgCl₃Br tetrahedron, angles 103 to 117°]", "Fe": "3 Cl (1 at 2.21 and 2 at 2.22 Å) and 1 Br at 2.36 Å [FeCl₃Br tetrahedron, angles 106 to 113°]", "Br": "1 Fe at 2.36 Å and 1 Ag at 2.65 Å (Fe–Br–Ag 102°)", "Cl1": "1 Fe at 2.21 Å and 1 Ag at 2.57 Å (Fe–Cl–Ag 108°)", "Cl2": "1 Fe at 2.22 Å and 1 Ag at 2.54 Å (Fe–Cl–Ag 105°)", "Cl3": "1 Fe at 2.22 Å and 1 Ag at 2.56 Å (Fe–Cl–Ag 107°)"}, "shortest_distances_of_other_pairs_Å": {"Ag–Fe": 3.78}, "lowest_mixture_of_other_formulas": [{"formula": "FeCl3", "space_group": "R-3", "share_of_atoms": 0.556, "formation_energy_eV_per_atom": -1.054, "structure_is_from": "the Materials Project"}, {"formula": "Ag5Br6", "space_group": "C2/m", "share_of_atoms": 0.306, "formation_energy_eV_per_atom": -0.418, "structure_is_from": "Alexandria"}, {"formula": "FeCl2", "space_group": "C2/m", "share_of_atoms": 0.083, "formation_energy_eV_per_atom": -1.217, "structure_is_from": "the Materials Project"}, {"formula": "AgCl", "space_group": "Fm-3m", "share_of_atoms": 0.056, "formation_energy_eV_per_atom": -0.617, "structure_is_from": "the Materials Project"}], "energy_above_that_mixture_meV_per_atom": 59}, "structure": {"cell": {"a": 5.576, "b": 5.566, "c": 6.545, "alpha": 113.77, "beta": 113.99, "gamma": 92.06}, "sites": [["Ag", "1a", 0, 0, 0], ["Fe", "1a", 0.7529, 0.2416, 0.5026], ["Br", "1a", 0.1546, 0.5872, 0.7472], ["Cl", "1a", 0.4348, 0.3815, 0.272], ["Cl", "1a", 0.6137, 0.1479, 0.7411], ["Cl", "1a", 0.8494, 0.8779, 0.2747]], "relaxed_in": "r²SCAN+U+rVV10 (U = 2.5 eV on Fe)", "before_relaxation": {"source": "a calculated one from the Open Quantum Materials Database", "space_group": "P1", "cell": {"a": 5.816, "b": 5.828, "c": 6.707, "alpha": 114.64, "beta": 115.48, "gamma": 90.43}, "sites": [["Ag", "1a", 0, 0, 0], ["Fe", "1a", 0.7452, 0.242, 0.4934], ["Br", "1a", 0.1215, 0.5811, 0.7336], ["Cl", "1a", 0.4198, 0.3635, 0.2624], ["Cl", "1a", 0.6305, 0.15, 0.7311], ["Cl", "1a", 0.8427, 0.8973, 0.2651]]}}, "notes_on_the_results": {"notes": ["DFT reaches this structure both by itself and after a learned potential has taken the relaxation's first steps. No distortion of lower symmetry was looked for, except any that an order of spins or orbitals brings, so the crystal may be unstable against one.", "Through its 1 Br and 3 Cl, Ag shares corners with 4 Fe. Through its 1 Br and 3 Cl, Fe shares corners with 4 Ag.", "Occupations of the d shells' natural orbitals, out of 1 for each spin, with U = 2.5 eV on Fe: Fe, majority 1.00 × 5 and minority 0.27, 0.24 × 2, 0.13 × 2."]}, "run_times": {"relaxation_and_ground_state": ["The learned potential PET-OMat, first guess at the structure, which DFT may not use (6 atoms): 9 s on 4 vCPUs (AMD EPYC).", "r²SCAN+U+rVV10 single point, 16 runs: from 13 s (6 atoms, 45 k-points, light settings) to 28 s (6 atoms, 4×4×4 k-mesh, spin-polarised) on 4 vCPUs (Intel Xeon), summing to 5.5 min.", "r²SCAN+U+rVV10 single point, 3 runs (spin-polarised): from 12 s (6 atoms, 294 k-points) to 26 s (12 atoms, 144 k-points) on 16 vCPUs, summing to 53 s.", "r²SCAN+U+rVV10 relaxation, 4 runs (6 atoms, spin-polarised): from 9 s (45 k-points, 5 steps) to 32 s (4×4×4 k-mesh, 8 steps) on 16 vCPUs, summing to 64 s.", "r²SCAN+U+rVV10 single point with band energies, 2 runs (12 atoms, 144 k-points, spin-polarised): 59 s (bands at 132 k-points) and 76 s (bands at 81 k-points) on 16 vCPUs (Intel Xeon).", "Together these used 90 vCPU-minutes."]}}